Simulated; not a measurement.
{"formula": "AlRhO3", "space_group": "P6_3/mmc", "property": "Seebeck coefficient against doping and temperature", "of": {"carriers": "electrons"}, "method": {"name": "Boltzmann equation at a constant relaxation time, on HSE06's bands with spin–orbit coupling, as our own script fitted them to its levels and r²SCAN's", "program": "The DFT code and BoltzTraP2 26.3.1", "known_error": "In our only tests with gaps over 1 eV in r²SCAN, on three oxides and TiCoSb, whose gaps reach 2.2 eV, it fell short of all 14 measured coefficients, typically by a third. Our checks add no k-points between the lines that a note describes, so a value can occasionally be off by several times what they show, above all where many bands cross near an edge, as in a supercell."}, "notes": ["Each mass is that of one parabolic band with as many electrons and the same conductivity or Seebeck coefficient.", "The values without an axis are for grains of all orientations side by side.", "While one sign of carrier conducts, the coefficient depends on how the relaxation time changes with energy, and not on its length. The second set of values has scattering in proportion to the density of states, which in doped crystals missed measurements by more, nearly always falling short, and sometimes had the wrong sign.", "Doping only moves the Fermi level in the static crystal's bands, which is crude at 10²¹ per cm³. Phonon drag and polarons are left out, and whether the crystal can be so doped or so heated isn't calculated.", "The remaining notes are on the crystal's structure and ground state.", "In our tests on compounds of Rh, Ir, Pd, Pt or Au with oxygen or a halogen, the gap in r²SCAN was typically 30 to 50% narrower than HSE06's, which may itself be too wide."], "caution": "Some of these results are doubtful; see the notes after them.", "values": {"net_doping_per_cm3": [1e+18, 1e+19, 1e+20, 1e+21], "seebeck_coefficient_microvolt_per_K": {"300 K": [-672, -474, -279, -110], "600 K": [-761, -562, -365, -177], "900 K": [-811, -612, -414, -221]}, "seebeck_coefficient_with_scattering_by_density_of_states_microvolt_per_K": {"300 K": [-619, -421, -228, -66], "600 K": [-704, -505, -308, -122], "900 K": [-754, -555, -358, -165]}, "seebeck_coefficient_by_axis_microvolt_per_K": {"a": {"300 K": [-672, -473, -279, -109], "600 K": [-761, -563, -366, -178], "900 K": [-814, -615, -417, -225]}, "c": {"300 K": [-672, -474, -280, null], "600 K": [-760, -561, -364, null], "900 K": [null, null, null, null]}}, "conductivity_over_relaxation_time_1e18_per_ohm_m_s": {"300 K": [0.022, 0.22, 2.2, 20], "600 K": [0.018, 0.18, 1.8, 17], "900 K": [0.014, 0.14, 1.4, 13]}, "conductivity_over_relaxation_time_by_axis_1e18_per_ohm_m_s": {"a": {"300 K": [0.023, 0.23, 2.3, 21], "600 K": [0.019, 0.19, 1.9, 17], "900 K": [0.015, 0.15, 1.5, 14]}, "c": {"300 K": [0.02, 0.2, 2.0, 19], "600 K": [0.017, 0.17, 1.7, null], "900 K": [null, null, null, null]}}, "fermi_level_above_the_conduction_band_bottom_eV": {"300 K": [-0.14, -0.08, -0.01, 0.08], "600 K": [-0.33, -0.22, -0.09, 0.05], "900 K": [-0.56, -0.38, -0.2, -0.01]}, "conductivity_mass_in_electron_masses": {"300 K": [1.3, 1.3, 1.3, 1.4], "600 K": [1.5, 1.5, 1.5, 1.7], "900 K": [1.9, 1.9, 2.0, 2.1]}, "seebeck_mass_in_electron_masses": {"300 K": [4.0, 4.0, 4.0, 4.0], "600 K": [4.0, 4.0, 4.0, 3.9], "900 K": [3.9, 3.9, 3.9, 3.8]}, "highest_power_factor_over_relaxation_time_1e10_W_per_m_K2_s": {"300 K": 25, "600 K": 53, "900 K": 65}, "doping_at_that_power_factor_per_cm3": {"300 K": 6e+20, "600 K": 1e+21, "900 K": 1e+21}, "seebeck_coefficient_at_that_power_factor_microvolt_per_K": {"300 K": -144, "600 K": -177, "900 K": -221}, "gap_of_these_bands_eV": 3.83}, "structure": {"cell": {"a": 3.116, "c": 11.757}, "sites": [["Al", "2c", "1/3", "2/3", 0.25], ["Rh", "2a", 0, 0, 0], ["O", "2b", 0, 0, 0.25], ["O", "4f", "1/3", "2/3", 0.0861]], "relaxed_in": "r²SCAN", "starting_structure": "a calculated one from the Materials Project"}, "ground_state": {"method": "r²SCAN", "program": "dft", "energy_above_hull_meV_per_atom": 39, "magnetic_order": "none"}, "notes_on_the_results": {"notes": ["The bands are r²SCAN's, corrected by a fit to HSE06's own levels at 46 k-points. Near the edges the fit misses a point that is left out of it by about 3 meV, on average.", "The bands have a gap of 3.83 eV, against a gap of 2.23 eV in r²SCAN with spin–orbit coupling.", "Within 0.3 eV of their bottom, the conduction bands have minima at a point near k = (0.27, 0, 0) (6 valleys). Here k is in the reciprocal axes of the conventional cell. Valleys with a barrier of under 15 meV between them count as one. Where two bands cross, the interpolation can make the crossing look like a valley.", "The sums count the calculated bands' states within 1.2 eV of the band edges, with BoltzTraP2's limit on the Fermi function's argument (fd._FD_XMAX) set to 60. For the second set, our script finds the mean squared velocity at each energy in bins of 0.005 meV, on up to eight randomly shifted k-meshes.", "BoltzTraP2 interpolated the bands from 207 k-points that symmetry leaves distinct, and misses further points near the edges by about 1 meV. The crystal's lattice planes lie up to 11.8 Å apart, so each k-point near a band edge was put on a line of 16 across the zone, at right angles to those planes. As a check, the sums were repeated with lines of half as many, and with a Fourier series that is smoother from one line to the next, each time with other random shifts. That changes the given tables of Seebeck coefficients and conductivities by 5% or less, with a coefficient's size taken as at least 86 μV/K and at most 500. Any that it changes by over 5%, or doesn't give, is null, as is an axis's coefficient wherever its conductivity is. So is any mass or power factor that rests on one, or itself changes by over 10%, or whose best doping isn't settled.", "The highest power factor is sought among the dopings of 10¹⁷ to 10²¹ per cm³ that give the coefficient the carriers' own sign, and leave the Fermi level within 0.5 eV of the gap. At 600 and 900 K it is still rising at one of those limits.", "The remaining notes are on the crystal's structure and ground state.", "The crystal lies 39 meV per atom above another structure of this formula, one from our own calculations in space group P6_3/mmc too but with its atoms arranged differently."]}, "run_times": {"this_property": ["r²SCAN+SOC single point with band energies, 2 runs (10 atoms, 128 k-points): 6 s (bands at 62 k-points) and 13 s (bands at 57 k-points) on 16 vCPUs.", "r²SCAN+SOC single point with band energies, 2 runs (10 atoms, 128 k-points): 10 s (bands at 4 k-points) and 23 s (bands at 14 k-points) on 4 vCPUs.", "Gaussian-process model of a hybrid's correction to the bands, 3 runs: 1 to 2 s each on 4 vCPUs (AMD EPYC), summing to 5 s.", "HSE06+SOC single point with band energies, 2 runs (10 atoms, 72 k-points, light settings): 42 s (bands at 18 k-points) and 97 s (bands at 14 k-points) on 16 vCPUs.", "r²SCAN+SOC single point with band energies (10 atoms, 128 k-points, bands at 134 k-points): 32 s on 16 vCPUs (Intel Xeon).", "BoltzTraP2, band interpolation and Boltzmann transport, 3 runs (10 atoms, 10 bands): from 23 s (115 irreducible k-points) to 35 s (207 irreducible k-points) on 4 vCPUs (AMD EPYC), summing to 90 s.", "BoltzTraP2, band interpolation and search for valleys (10 atoms, 10 bands, 79 irreducible k-points): 4 s on 4 vCPUs (AMD EPYC).", "Together these used 59 vCPU-minutes."]}}